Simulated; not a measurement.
{"formula": "Pd2RuSe2", "space_group": "Ibam", "property": "plasma frequency and Fermi velocity", "method": {"name": "r²SCAN", "program": "The DFT code and BoltzTraP2 26.3.1", "known_error": "In our tests on 28 metals, its plasma frequencies missed the measured ones by 13% in the median and were mostly too high, most of all in the magnets Fe and FeSn, at 1.7 and 2.6 times the measured."}, "notes": ["BoltzTraP2 interpolated the bands from 4291 irreducible k-points. The sums over the Fermi surface are at 300 K, without spin–orbit coupling. The plasma frequency is Drude's, unscreened. All electrons are taken to have one mean free path λ, which isn't calculated. Correlations that make electrons heavier are left out."], "values": {"plasma_frequency_eV": 2.03, "rms_fermi_velocity_1e5_m_per_s": 2.88, "resistivity_times_mean_free_path_1e-16_ohm_m2": 36.6, "lowest_plasma_frequency_eV": 1.76, "highest_plasma_frequency_eV": 2.24, "resistivity_times_mean_free_path_along_best_axis_1e-16_ohm_m2": 31.3, "resistivity_times_mean_free_path_along_worst_axis_1e-16_ohm_m2": 44.1}, "structure": {"cell": {"a": 5.989, "b": 10.552, "c": 5.381}, "sites": [["Pd", "8j", 0.1124, 0.3883, 0], ["Ru", "4a", 0, 0, 0.25], ["Se", "8j", 0.2099, 0.1487, 0]], "relaxed_in": "r²SCAN", "starting_structure": "a calculated one from the Alexandria database"}, "ground_state": {"method": "r²SCAN", "program": "dft", "energy_above_hull_meV_per_atom": 57, "magnetic_order": "none"}, "notes_on_the_results": {"notes": ["The plasma frequency is 2.24 eV along a, 2.05 along c and 1.76 along b, with a root mean square of 2.03. On their own k-mesh, these sums have 0.32 states per eV and atom at the Fermi level.", "The resistivity times λ is 31.3 × 10⁻¹⁶ Ω m² along a, 36.5 along c and 44.1 along b, with a harmonic mean of 36.6."]}, "run_times": {"this_property": ["r²SCAN single point with band energies (10 atoms, 256 k-points, bands at 77 k-points): 39 s on 4 vCPUs (Intel Xeon).", "r²SCAN single point with band energies, 12 runs (10 atoms, 256 k-points): from 11 s (bands at 195 k-points) to 1.7 min (bands at 1,073 k-points) on 16 vCPUs, summing to 5.3 min.", "BoltzTraP2, band interpolation and Boltzmann transport, 4 runs (10 atoms): from 4 s (5 bands, 77 irreducible k-points) to 16 s (6 bands, 1,337 irreducible k-points) on 4 vCPUs (Intel Xeon), summing to 29 s.", "BoltzTraP2, band interpolation and Boltzmann transport (10 atoms, 6 bands, 4,291 irreducible k-points): 67 s on 32 vCPUs (AMD EPYC).", "Together these used 2.1 vCPU-hours."]}}